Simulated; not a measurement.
{"conductor": "NiAl (CsCl type)", "boundary": "Σ21 (541)[-111] symmetric tilt boundary", "disorientation_deg": 21.8, "series": ["The resistance of grain boundaries in NiAl (CsCl type): symmetric tilt about [-111]", "The resistance of the Σ21 (541)[-111] symmetric tilt boundary in cubic conductors"], "method": "Landauer transmission at zero bias between two semi-infinite perfect crystals, from plane-wave PAW DFT in our DFT code, in r²SCAN, PBEsol and LAK (the meta-GGA of Lebeda, Aschebrock and Kümmel), all on one structure. The junction's potential comes from a slab of 250 atoms, with about 15 Å or more of each crystal, k-points that span 38 Å or more, a Gaussian smearing of 0.1 eV and no search for lower electronic states. The program then solved that slab again with Fermi–Dirac occupations at 300 K, on k-points that it chose for an error of 1% in the resistance (220 inequivalent ones in r²SCAN, where the table of runs counts the first run's). Each crystal's potential comes from a bulk run of its own. The plane waves fade out smoothly around 480 eV in r²SCAN, 360 eV in PBEsol and 570 eV in LAK. The conductance per area, G, is averaged over the electrons' energies at 300 K, with the atoms at rest, and is summed over 386 inequivalent k-points in r²SCAN, which the program refined. With G₁ and G₂ the perfect crystals' ballistic conductances, the specific resistance is 1/G − (1/G₁ + 1/G₂)/2, a formula that takes the arriving electrons' directions to be randomised. 1 fΩ m² is 10⁻¹⁵ Ω m².", "structure_found_by": "The clean boundary is flat, ordered and at 0 K. 1,691 trials on interatomic potentials, ranked by the learned potential PET-MAD, proposed its forms, at the crystal's own composition. r²SCAN relaxed the best in a periodic bicrystal, whose boundaries are about 13 Å apart, and this is the lowest that ended soundly, or the simplest that ties with it. It was then set between two perfect crystals at r²SCAN's lattice, which were held at the offset of that bicrystal's grains, and r²SCAN relaxed the 25 Å between them again, in a slab with about 7 Å or more of each.", "tests": "On 15 ordered grain boundaries in 11 conductors, 25 Å of each crystal in the slab changed the resistance by at most 0.5%. Relaxing a region about 10 Å thicker around each of those boundaries changed its resistance by at most 2%. As a second code, SIESTA with TBtrans repeated 200 of our smaller ordered boundaries in PBEsol, on the same structures and by the same formula. Of those, 95 had a guest, and 183 were drawn at random. It gave no result on 2 more. Our DFT code's whole resistance differed from SIESTA's by a median 1.3%, and by at most 20%.", "lab_check": "We found no usable measurement of the resistance of a boundary or fault in such a compound. On elemental metals' clean boundaries this method missed its lab check, as in earlier studies, since real polycrystals resisted up to several times as much.", "results": {"r²SCAN": {"specific_resistance_fOhm_m2": 0.639, "conductance_per_fOhm_m2": 0.6243, "perfect_crystal's_ballistic_conductance_per_fOhm_m2": 1.04, "percent_of_channels_reflected": 39.9, "program's_estimate_of_the_k_sum's_error_in_the_conductance_percent": 0.8}, "PBEsol": {"specific_resistance_fOhm_m2": 0.61, "conductance_per_fOhm_m2": 0.6377, "perfect_crystal's_ballistic_conductance_per_fOhm_m2": 1.04, "percent_of_channels_reflected": 38.9, "program's_estimate_of_the_k_sum's_error_in_the_conductance_percent": 0.7}, "LAK": {"specific_resistance_fOhm_m2": 0.682, "conductance_per_fOhm_m2": 0.6071, "perfect_crystal's_ballistic_conductance_per_fOhm_m2": 1.04, "percent_of_channels_reflected": 41.4, "program's_estimate_of_the_k_sum's_error_in_the_conductance_percent": 0.8}}, "range_across_methods_as_percent_of_their_mean": 11.2, "resistivity_that_one_such_boundary_across_a_line_every_10_nm_would_add_uOhm_cm": {"r²SCAN": 6.39, "PBEsol": 6.1, "LAK": 6.82}, "copper_calculated_likewise": {"boundary": "Σ5 (210)[001] symmetric tilt boundary", "specific_resistance_fOhm_m2": {"r²SCAN": 0.142, "PBEsol": 0.14, "LAK": 0.146}, "this_boundary's_over_that": {"r²SCAN": 4.5, "PBEsol": 4.4, "LAK": 4.7}}, "the_boundary": {"about": "In r²SCAN, for the clean boundary in the periodic bicrystal. A bond joins unlike atoms within 3.1 Å. An atom is disturbed if its neighbours lie, as a root mean square, over a tenth of the shortest bond from their places in either grain.", "lattice_constants_A": [2.864, 2.864, 2.864], "energy_J_m2": 1.245, "excess_volume_A3_per_A2": 0.21, "repeat's_area_A2": 53.1, "the_boundary's_plane_is": "no mirror or glide plane", "disturbed_atoms_per_nm2": 50.8, "net_bonds_missing_per_nm2": 11.3, "shortest_distances_A": {"bicrystal": {"Al–Al": 2.62, "Al–Ni": 2.3, "Ni–Ni": 2.51}, "bulk": {"Al–Al": 2.86, "Al–Ni": 2.48, "Ni–Ni": 2.86}}}, "its_electrons": {"method": "r²SCAN", "percent_reflected_at_0.15_eV_below_the_Fermi_level_at_it_and_0.15_eV_above": [41, 40, 38], "least_and_most_Bader_charge_e": {"between_the_crystals": {"Al": [1.68, 1.98], "Ni": [-2.55, -1.29]}, "in_the_lower_crystal": {"Al": 1.94, "Ni": -1.93}}}, "structure": {"repeat_in_the_plane_A": [[4.9602, 0.0, 0.0], [0.0, 10.7152, 0.0]], "lower_crystal": {"fills_the_heights_below_A": 0.445, "vectors_A": [[-4.9602, 0.0, 0.0], [0.0, -10.7152, 0.0], [1.6534, 2.2961, 0.4419]], "atoms_A": [["Ni", 4.962, 3.699, 6.41], ["Al", 5.789, 4.464, 8.62]]}, "atoms_between_A": [["Al", 0.834, 5.996, 0.666], ["Ni", 3.318, 5.992, 0.662], ["Al", 2.482, 8.287, 1.107], ["Ni", 0.001, 8.287, 1.113], ["Al", 4.13, 10.583, 1.546], ["Ni", 1.648, 10.582, 1.549], ["Al", 0.829, 2.169, 1.986], ["Ni", 3.309, 2.169, 1.985], ["Al", 2.489, 4.469, 2.434], ["Ni", 0.013, 4.466, 2.431], ["Al", 4.134, 6.758, 2.883], ["Ni", 1.652, 6.761, 2.879], ["Al", 0.823, 9.051, 3.317], ["Ni", 3.301, 9.053, 3.317], ["Al", 2.477, 0.636, 3.742], ["Ni", -0.004, 0.639, 3.745], ["Al", 4.136, 2.939, 4.194], ["Ni", 1.657, 2.94, 4.189], ["Al", 0.83, 5.232, 4.654], ["Ni", 3.311, 5.226, 4.651], ["Al", 2.482, 7.516, 5.093], ["Ni", -0.001, 7.53, 5.1], ["Al", 4.148, 9.829, 5.522], ["Ni", 1.669, 9.816, 5.51], ["Al", 0.813, 1.395, 5.942], ["Ni", 3.29, 1.407, 5.928], ["Al", 2.467, 3.701, 6.418], ["Ni", -0.003, 3.691, 6.414], ["Al", 4.131, 5.985, 6.854], ["Ni", 1.644, 5.983, 6.899], ["Ni", 3.349, 8.306, 7.283], ["Al", 0.869, 8.301, 7.298], ["Al", 2.496, 10.605, 7.703], ["Ni", 0.028, 10.589, 7.757], ["Al", 4.064, 2.137, 8.118], ["Ni", 1.558, 2.153, 8.147], ["Ni", 3.308, 4.461, 8.643], ["Al", 0.82, 4.478, 8.684], ["Ni", 0.011, 6.769, 9.032], ["Al", 2.508, 6.742, 9.059], ["Ni", 1.815, 9.105, 9.47], ["Al", 4.236, 9.117, 9.504], ["Ni", 3.252, 0.612, 9.946], ["Al", 0.804, 0.562, 10.031], ["Ni", 4.788, 2.828, 10.263], ["Al", 2.359, 2.864, 10.26], ["Al", 4.241, 5.309, 10.954], ["Ni", 1.811, 5.342, 11.054], ["Ni", 3.441, 7.608, 11.095], ["Al", 0.915, 7.64, 11.106], ["Al", 2.523, 9.665, 12.069], ["Al", 4.161, 1.18, 12.214], ["Ni", 1.687, 1.203, 12.231], ["Al", 0.798, 3.495, 12.278], ["Ni", 3.272, 3.45, 12.29], ["Ni", 0.02, 9.516, 12.465], ["Al", 2.517, 6.913, 13.081], ["Ni", 0.058, 6.914, 13.154], ["Al", 4.124, 4.841, 13.944], ["Ni", 1.653, 4.846, 13.964], ["Ni", 4.893, 2.485, 14.241], ["Al", 2.421, 2.455, 14.25], ["Ni", 3.289, 0.101, 14.318], ["Al", 0.816, 0.133, 14.376], ["Al", 4.118, 8.544, 14.77], ["Ni", 1.616, 8.512, 14.834], ["Ni", 0.115, 6.315, 15.59], ["Al", 2.552, 6.309, 15.632], ["Al", 0.777, 3.954, 16.029], ["Ni", 3.242, 3.959, 16.033], ["Ni", 1.551, 1.609, 16.326], ["Al", 4.053, 1.616, 16.329], ["Al", 2.475, 10.065, 16.628], ["Ni", -0.001, 10.062, 16.636], ["Ni", 3.409, 7.869, 17.192], ["Al", 0.899, 7.851, 17.221], ["Al", 4.149, 5.518, 17.723], ["Ni", 1.654, 5.505, 17.743], ["Al", 2.4, 3.153, 18.153], ["Ni", 4.859, 3.158, 18.156], ["Ni", 3.261, 0.863, 18.518], ["Al", 0.788, 0.868, 18.526], ["Ni", 1.722, 9.336, 18.962], ["Al", 4.184, 9.336, 18.962], ["Al", 2.531, 7.05, 19.432], ["Ni", 0.063, 7.046, 19.446], ["Al", 0.794, 4.713, 19.901], ["Ni", 3.267, 4.716, 19.877], ["Al", 4.083, 2.406, 20.334], ["Ni", 1.596, 2.405, 20.342], ["Al", 2.481, 0.13, 20.757], ["Ni", 0.004, 0.131, 20.76], ["Al", 0.862, 8.563, 21.194], ["Ni", 3.348, 8.563, 21.191], ["Al", 4.14, 6.256, 21.639], ["Ni", 1.665, 6.257, 21.637], ["Al", 2.458, 3.953, 22.091], ["Ni", -0.026, 3.95, 22.092], ["Al", 0.807, 1.658, 22.542], ["Ni", 3.285, 1.658, 22.541], ["Al", 4.133, 10.082, 22.971], ["Ni", 1.651, 10.086, 22.972], ["Al", 2.485, 7.787, 23.403], ["Ni", 0.003, 7.791, 23.4], ["Al", 0.824, 5.489, 23.849], ["Ni", 3.304, 5.487, 23.847], ["Al", 4.126, 3.191, 24.299], ["Ni", 1.647, 3.188, 24.303], ["Al", 2.472, 0.892, 24.744], ["Ni", -0.009, 0.892, 24.74], ["Al", 0.825, 9.311, 25.179], ["Ni", 3.305, 9.312, 25.177], ["Al", 4.136, 7.017, 25.615], ["Ni", 1.657, 7.015, 25.619]], "upper_crystal": {"fills_the_heights_above_A": 25.841, "vectors_A": [[4.9602, 0.0, 0.0], [0.0, 10.7152, 0.0], [-1.6534, -2.2961, 0.4419]], "atoms_A": [["Ni", -0.002, 7.017, 19.434], ["Al", -0.829, 6.251, 21.643]]}}, "run_times": ["r²SCAN relaxation between two leads, in our DFT code (178 atoms): 20 s on one H200.", "r²SCAN transmission in our DFT code (250 atoms): 2,157 s on one H200.", "PBEsol transmission in our DFT code (250 atoms): 630 s on one H200.", "LAK transmission in our DFT code (250 atoms): 3,334 s on one H200."]}